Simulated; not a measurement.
{"material": "amorphous Ge₃₉Te₄₀Se₂₁", "family": "selector and phase-change alloys", "design": {"base": "Ge", "second": "Te", "second_percent": 40, "third": "Se", "third_percent": 21, "fourth": null, "fourth_percent": 0}, "nominal_atomic_percent": {"Ge": 39.0, "Se": 21.0, "Te": 40.0}, "method": "One cell of this glass, which learned potentials quenched from the melt and DFT then relaxed. One cell's values scatter about the glass's. The melts were cooled under a load, which was chosen to bring six trial glasses near their measured densities. So fast a quench leaves more disorder than a real glass has, and the composition may really crystallise or unmix. The cells were relaxed in r²SCAN+rVV10 at one k-point, without spin, first by VASP and then more tightly by our DFT code, which moved this cell's atoms by up to 0.54 Å. The density, the neighbours, the spectrum and HSE06's levels are our DFT code's, of the cells as it left them. The moduli, the formation energy and any dielectric constant are VASP's, of the cells as VASP had left them. A cell counts as relaxed if no force is over 0.15 eV/Å. A learned potential proposes how the ions follow a strain or a field, and directions in which it slides are pinned. That can leave one cell's modulus a fifth too high. The moduli are Voigt's averages, an upper bound. Neighbours are counted within 0.4 Å of the sum of their covalent radii but not across four-membered rings, and their means are over the atoms. The mean bond length averages each kind of bond's median. The formation energy is from the elements' crystals and molecules, whose runs had their own cutoff and k-meshes, with no correction. The electrons' responses are plain r²SCAN's. The spectrum is our DFT code's, of independent electrons on a 2×2×2 mesh, with the empty bands raised by HSE06's shift. Tauc's line is fitted where α is 100,000 to 400,000 per cm. The index is at 1550 nm, from that spectrum alone. The index leaves out the defects' absorption, below the Tauc gap or under 0.25 eV in r²SCAN. A nearly gapless cell's index can be a fifth from the others'. In plain r²SCAN this cell's gap is 0.58 eV at Γ, but 0.27 eV on the spectrum's mesh, so a gap at Γ overstates its band gap.", "check_against_measurements": {"summary": "Against measurements on chalcogenide films and glasses, this method's mean error, and its root-mean-square error in a change, were: density 3% low and 4% (32 cases, and 1 with no value); Young's modulus 14% low and 20% (32 cases); index 7% high and 11% (18 cases); dielectric constant κ 4% high and 24% (8 cases, and 2 with no value); Tauc gap 22% low and 29% (27 cases). Over amorphous materials of all sorts, they were 1% high and 2% for 50 bond lengths, and 1% high and 13% for 53 coordination numbers. Between like materials the Tauc gap did no better than predicting no change. There were too few cases to judge dielectric constant κ. No formation energy or thermal conductivity was compared. The check didn't have our DFT code's relaxation, spectra and levels, so the errors with those are untested.", "properties": {"density": {"bar": "met", "least_change_taken_as_resolved": "10%"}, "Young's modulus": {"bar": "missed, with an error in a change of 20%, against a bar of 13% and 44% for predicting no change", "least_change_taken_as_resolved": "22%"}, "refractive index": {"bar": "missed, with an error in a change of 11%, against a bar of 3.5% and 22% for predicting no change", "least_change_taken_as_resolved": "13%"}, "mean bond length": {"bar": "missed, with an error in a change of 2.7% among films, against a bar of 2% and 22% for predicting no change", "least_change_taken_as_resolved": "4%"}, "mean coordination number": {"bar": "missed, with an error in a change of 13% (15% among films), against a bar of 10% and 69% for predicting no change", "least_change_taken_as_resolved": "17%"}}, "failed": {"Tauc gap, between like materials": "an error in a change of 29%, against a bar of 9% and 24% for predicting no change"}}, "atoms_in_the_cell": {"Ge": 39, "Se": 21, "Te": 40}, "density_g_per_cm3": 5.061, "youngs_modulus_gpa": null, "mean_coordination": 2.8, "mean_bond_length_angstrom": 2.568, "formation_energy_ev_per_atom": -0.018, "refractive_index": 4.111, "tauc_gap_ev": 0.508, "bulk_modulus_gpa": null, "shear_modulus_gpa": null, "hse06_gap_between_levels_at_gamma_ev": 0.869, "failures": ["It gave no response to a field. As VASP had left it, its gap in r²SCAN is under 0.25 eV on the spectrum's finer mesh, which is too narrow for a finite field, and its response is left out."], "structure_from_the_learned_potential": {"cubic_cell_side_angstrom": 14.596, "positions_angstrom": {"Ge": [[10.834, 7.643, 6.293], [3.308, 5.964, 8.095], [4.74, 0.118, 4.626], [2.93, 12.28, 8.814], [13.83, 14.117, 3.548], [0.893, 7.776, 14.309], [10.905, 13.128, 5.334], [4.148, 10.257, 7.915], [12.062, 7.748, 0.765], [7.462, 1.161, 12.115], [14.344, 6.591, 7.356], [4.623, 7.386, 1.262], [8.057, 7.616, 11.502], [10.891, 12.901, 11.832], [4.068, 0.536, 13.411], [2.392, 10.289, 2.245], [4.941, 7.722, 13.28], [3.264, 12.555, 4.686], [14.368, 13.494, 10.37], [6.093, 3.957, 6.193], [11.881, 5.648, 2.152], [9.718, 7.015, 9.621], [12.419, 13.627, 8.8], [7.5, 2.141, 8.79], [8.249, 7.339, 1.211], [1.231, 1.998, 2.263], [1.318, 0.846, 10.398], [6.601, 4.19, 14.261], [9.867, 3.946, 0.65], [12.651, 8.097, 4.539], [7.684, 14.478, 5.777], [6.192, 9.233, 8.829], [11.861, 5.655, 9.732], [2.268, 13.443, 1.298], [7.113, 7.645, 7.083], [10.774, 2.028, 10.506], [7.902, 6.232, 13.575], [7.641, 10.035, 11.99], [3.535, 1.495, 7.719]], "Se": [[14.296, 0.471, 1.251], [8.315, 5.803, 8.078], [7.274, 0.07, 9.811], [11.34, 1.115, 8.393], [10.089, 0.574, 12.308], [9.047, 12.831, 6.772], [8.911, 3.479, 10.214], [10.137, 5.388, 13.408], [10.661, 8.842, 8.378], [5.452, 3.388, 8.579], [12.942, 12.905, 6.573], [10.83, 12.082, 9.638], [8.119, 2.408, 0.352], [5.611, 14.186, 6.871], [7.537, 10.937, 9.771], [10.0, 8.912, 1.06], [1.475, 5.217, 6.503], [13.268, 5.785, 4.037], [5.63, 10.116, 13.243], [12.12, 3.442, 1.228], [1.172, 11.509, 3.932]], "Te": [[8.62, 2.241, 6.401], [9.525, 11.314, 13.339], [2.489, 7.867, 12.192], [4.484, 11.762, 1.989], [11.916, 12.063, 1.64], [0.617, 1.573, 4.722], [2.397, 12.835, 13.285], [3.696, 1.167, 1.53], [10.297, 14.42, 1.513], [0.948, 1.902, 12.727], [0.893, 11.21, 10.008], [9.267, 5.396, 2.809], [3.947, 2.662, 5.08], [2.361, 8.506, 8.509], [13.514, 9.339, 2.292], [2.631, 7.801, 2.972], [6.993, 14.473, 3.29], [6.404, 13.861, 13.707], [3.76, 14.387, 10.276], [6.55, 8.839, 2.415], [8.594, 8.124, 5.001], [13.324, 13.168, 12.722], [5.519, 4.928, 1.96], [11.988, 5.216, 7.086], [12.641, 3.653, 11.234], [2.935, 4.55, 14.406], [11.248, 0.793, 3.901], [0.845, 10.529, 0.106], [1.473, 4.643, 12.05], [1.051, 4.569, 1.831], [4.83, 10.596, 5.456], [1.154, 2.663, 8.587], [5.148, 3.187, 12.389], [4.943, 6.633, 5.986], [1.919, 13.642, 6.854], [10.385, 11.169, 3.741], [14.508, 8.88, 6.13], [13.061, 7.923, 13.007], [5.722, 7.203, 10.412], [14.08, 7.04, 9.931]]}}, "structure_relaxed_by_dft": {"cubic_cell_side_angstrom": 14.656, "positions_angstrom": {"Ge": [[10.992, 7.833, 6.31], [3.396, 5.847, 8.069], [4.698, 0.146, 4.819], [2.815, 12.234, 8.911], [13.728, 14.038, 3.508], [0.942, 7.733, 14.427], [10.899, 13.107, 5.342], [4.109, 10.255, 7.998], [12.223, 7.869, 0.736], [7.595, 1.454, 12.126], [14.496, 6.648, 7.409], [4.72, 7.528, 1.282], [8.174, 7.675, 11.487], [10.811, 12.905, 11.921], [4.11, 1.097, 13.352], [2.466, 10.314, 2.299], [4.99, 7.608, 13.317], [3.361, 12.593, 4.721], [14.286, 13.35, 10.402], [6.053, 3.798, 6.026], [12.059, 5.771, 2.138], [9.865, 7.106, 9.614], [12.359, 13.506, 8.852], [7.615, 2.202, 8.752], [8.415, 7.504, 1.102], [1.153, 1.844, 2.317], [1.104, 0.726, 10.509], [6.735, 4.379, 14.34], [9.993, 4.023, 0.674], [12.865, 8.285, 4.623], [7.721, 14.574, 5.764], [6.171, 9.206, 8.84], [11.951, 5.646, 9.719], [2.325, 13.381, 1.108], [7.166, 7.667, 7.076], [10.91, 1.964, 10.505], [8.128, 6.306, 13.589], [7.585, 10.048, 11.989], [3.491, 1.435, 7.956]], "Se": [[14.268, 0.335, 1.269], [8.453, 5.905, 8.082], [7.202, 0.248, 9.942], [11.585, 1.042, 8.428], [10.223, 0.597, 12.37], [8.987, 12.817, 6.701], [9.142, 3.508, 10.101], [10.328, 5.382, 13.43], [10.805, 8.978, 8.41], [5.623, 3.506, 8.49], [12.883, 12.704, 6.646], [10.569, 12.202, 9.711], [8.178, 2.535, 0.407], [5.715, 14.307, 6.976], [7.428, 10.969, 9.784], [10.17, 9.042, 0.802], [1.497, 5.18, 6.528], [13.421, 5.965, 4.044], [5.539, 10.051, 13.167], [12.227, 3.494, 1.331], [1.262, 11.608, 3.966]], "Te": [[8.825, 2.181, 6.426], [9.045, 11.715, 13.396], [2.51, 7.736, 12.289], [4.525, 11.878, 2.01], [11.789, 12.272, 1.522], [0.448, 1.374, 4.767], [2.406, 12.607, 13.109], [3.626, 1.069, 1.497], [10.174, 14.532, 1.561], [0.453, 1.781, 12.814], [0.721, 11.062, 9.899], [9.424, 5.607, 2.74], [3.601, 2.555, 5.4], [2.487, 8.383, 8.665], [13.583, 9.487, 2.341], [2.793, 7.873, 3.093], [6.847, 0.031, 3.316], [6.304, 14.325, 13.71], [3.504, 14.159, 10.752], [6.739, 9.027, 2.276], [8.74, 8.308, 5.078], [13.273, 12.86, 12.752], [5.624, 5.064, 1.969], [12.112, 5.377, 7.043], [12.772, 3.627, 11.21], [2.888, 4.461, 14.571], [11.209, 0.774, 3.992], [0.94, 10.502, 0.143], [1.335, 4.458, 12.305], [1.062, 4.424, 2.001], [4.864, 10.625, 5.561], [1.143, 2.574, 8.684], [5.239, 3.528, 12.431], [5.034, 6.522, 5.946], [1.997, 13.7, 6.916], [10.326, 11.255, 3.625], [0.171, 8.924, 6.176], [13.231, 8.127, 13.066], [5.805, 7.173, 10.463], [14.227, 6.953, 9.971]]}}, "structure_as_vasp_had_left_it": {"cubic_cell_side_angstrom": 14.646, "positions_angstrom": {"Ge": [[10.982, 7.806, 6.302], [3.378, 5.873, 8.07], [4.657, 0.212, 4.749], [2.806, 12.269, 8.82], [13.706, 14.147, 3.524], [0.855, 7.846, 14.373], [10.886, 13.178, 5.363], [4.133, 10.278, 7.991], [12.147, 7.862, 0.758], [7.556, 1.3, 12.111], [14.472, 6.686, 7.396], [4.666, 7.404, 1.279], [8.141, 7.622, 11.48], [10.838, 12.891, 11.86], [4.172, 0.703, 13.502], [2.464, 10.311, 2.242], [4.955, 7.551, 13.311], [3.415, 12.562, 4.654], [14.326, 13.416, 10.395], [6.015, 3.82, 6.042], [12.014, 5.75, 2.156], [9.838, 7.049, 9.612], [12.402, 13.58, 8.834], [7.582, 2.213, 8.759], [8.323, 7.39, 1.157], [1.102, 1.963, 2.31], [1.181, 0.775, 10.465], [6.712, 4.272, 14.288], [9.987, 3.967, 0.675], [12.864, 8.3, 4.611], [7.697, 14.63, 5.755], [6.186, 9.211, 8.854], [11.948, 5.61, 9.714], [2.239, 13.436, 1.276], [7.165, 7.664, 7.07], [10.866, 1.982, 10.53], [8.088, 6.242, 13.577], [7.613, 9.991, 12.03], [3.47, 1.476, 7.881]], "Se": [[14.239, 0.424, 1.254], [8.417, 5.867, 8.066], [7.236, 0.188, 9.863], [11.505, 1.089, 8.43], [10.183, 0.565, 12.362], [8.97, 12.89, 6.727], [9.053, 3.499, 10.194], [10.316, 5.378, 13.451], [10.75, 8.938, 8.413], [5.547, 3.47, 8.514], [12.919, 12.844, 6.609], [10.668, 12.173, 9.65], [8.207, 2.454, 0.332], [5.666, 14.372, 6.932], [7.466, 10.949, 9.84], [10.074, 8.967, 1.114], [1.485, 5.225, 6.51], [13.418, 5.964, 4.033], [5.576, 9.99, 13.242], [12.235, 3.483, 1.327], [1.292, 11.553, 3.968]], "Te": [[8.805, 2.251, 6.43], [9.435, 11.347, 13.384], [2.472, 7.734, 12.258], [4.526, 11.899, 1.998], [11.827, 12.205, 1.578], [0.354, 1.57, 4.762], [2.503, 12.864, 13.25], [3.605, 1.097, 1.602], [10.133, 14.43, 1.531], [0.624, 1.827, 12.788], [0.776, 11.119, 9.962], [9.371, 5.49, 2.773], [3.571, 2.667, 5.315], [2.466, 8.429, 8.651], [13.591, 9.46, 2.301], [2.714, 7.847, 3.046], [6.849, 0.077, 3.299], [6.467, 14.049, 13.703], [3.599, 14.246, 10.467], [6.642, 8.89, 2.364], [8.734, 8.257, 5.051], [13.279, 12.953, 12.735], [5.613, 4.942, 1.957], [12.122, 5.344, 7.028], [12.771, 3.603, 11.232], [2.947, 4.422, 14.5], [11.154, 0.812, 3.923], [0.956, 10.615, 0.062], [1.382, 4.55, 12.24], [1.089, 4.546, 1.939], [4.913, 10.61, 5.561], [1.13, 2.625, 8.649], [5.202, 3.31, 12.437], [5.015, 6.546, 5.941], [1.97, 13.691, 6.818], [10.368, 11.243, 3.727], [0.177, 8.969, 6.162], [13.099, 8.187, 13.05], [5.766, 7.154, 10.447], [14.2, 6.967, 9.969]]}}, "electronic_dielectric_constant": null, "notes_on_the_results": {"why_null": "Values of youngs_modulus_gpa, bulk_modulus_gpa and shear_modulus_gpa that aren't known to be sound are left out."}, "run_times": ["melt and quench on a learned NEP in LAMMPS, and an anneal on PET-MAD-S 1.6, 6 runs (100 atoms): 1,158 to 1,199 s each on 4 vCPUs (AMD EPYC).", "r²SCAN+rVV10 relaxation in our DFT code, 6 runs (100 atoms): 80 to 211 s each on 8 vCPUs (AMD EPYC, Intel Xeon).", "r²SCAN optical spectrum and HSE06 levels in our DFT code, 6 runs (100 atoms): 137 to 201 s each on 16 vCPUs (AMD EPYC)."]}